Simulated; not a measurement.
{"formula": "C3H5N5O3Zn", "space_group": "Cc", "property": "dielectric response", "method": {"name": "r²SCAN perturbation theory for the field, and r²SCAN+rVV10 finite displacements for the vibrations, at 0 K", "program": "dft"}, "notes": ["Harmonic stretches of bonds to H lie several per cent above the real ones.", "Any group that turns in the real crystal, and would add to the static permittivity, is held here in one orientation.", "The indices and the reflectance, at normal incidence, hold well below the gap and above the vibrations, and the polarisability is by Clausius and Mossotti's relation. A single permittivity is a mean over directions, and the single index and the reflectance follow from the mean electronic permittivity. The principal indices are listed lowest first, and the birefringence is their spread.", "Tensors have x along a and y in the plane of a and b, and a Born tensor is that of the atom at its site's listed position, with a row for each direction of the field. An element's sites are numbered in the structure's order.", "The listed frequencies are harmonic, at Γ and transverse, with each degenerate set given once. Stability away from Γ wasn't calculated.", "The static permittivity is for a cell that keeps its shape, so it leaves out any part from a piezoelectric strain.", "The remaining notes are on the crystal's structure and ground state.", "The gap in r²SCAN+rVV10 is typically 20 to 30% too narrow, by our tests."], "caution": "Some of these results are doubtful; see the notes after them.", "values": {"static_permittivity": 5.16, "electronic_permittivity": 2.79, "ionic_permittivity": 2.36, "refractive_index": 1.67, "principal_refractive_indices": [1.53, 1.71, 1.766], "birefringence": 0.235, "reflectance_below_the_gap": 0.063, "electronic_polarisability_Å3_per_formula_unit": 14.3, "static_permittivity_tensor": [[5.21, 0, 0.23], [0, 5.27, 0], [0.23, 0, 4.99]], "electronic_permittivity_tensor": [[2.99, 0, 0.29], [0, 2.93, 0], [0.29, 0, 2.47]], "born_charges_e": [{"site": "Zn", "mean": 1.87, "tensor": [[1.85, -0.06, 0.27], [0, 1.82, -0.14], [0.13, -0.01, 1.95]]}, {"site": "C1", "mean": 2.0, "tensor": [[3.05, 0.12, 0.86], [0.25, 2.06, -0.52], [0.81, -0.68, 0.89]]}, {"site": "C2", "mean": 2.05, "tensor": [[2.61, -0.49, 0.52], [-0.37, 2.44, 0.56], [0.55, 0.72, 1.11]]}, {"site": "C3", "mean": 1.94, "tensor": [[2.11, 0.33, 0.49], [0.13, 2.8, -0.85], [0.63, -0.89, 0.92]]}, {"site": "O1", "mean": -1.48, "tensor": [[-2.58, 0.08, -0.74], [0.01, -0.89, 0.11], [-0.63, 0.17, -0.96]]}, {"site": "O2", "mean": -1.63, "tensor": [[-2.0, 0.98, -0.07], [0.89, -1.98, -0.06], [-0.06, -0.17, -0.92]]}, {"site": "O3", "mean": -1.44, "tensor": [[-0.93, 0.05, -0.15], [0.18, -2.37, 0.66], [-0.25, 0.69, -1.03]]}, {"site": "N1", "mean": -1.54, "tensor": [[-1.4, 0.43, -0.31], [0.41, -2.29, -0.49], [-0.24, -0.63, -0.93]]}, {"site": "N2", "mean": -0.6, "tensor": [[-0.73, -0.01, 0.11], [-0.05, -0.7, -0.08], [0.1, -0.16, -0.37]]}, {"site": "N3", "mean": -1.56, "tensor": [[-2.42, 0.46, -0.52], [0.42, -1.39, -0.24], [-0.52, -0.26, -0.86]]}, {"site": "N4", "mean": -0.6, "tensor": [[-0.67, 0.05, -0.03], [0.02, -0.7, -0.2], [0.08, -0.13, -0.44]]}, {"site": "N5", "mean": -1.27, "tensor": [[-1.61, -0.18, -0.54], [-0.15, -1.5, -0.48], [-0.6, -0.57, -0.72]]}, {"site": "H1", "mean": 0.64, "tensor": [[0.81, -0.61, 0], [-0.63, 0.79, -0.07], [-0.05, -0.06, 0.32]]}, {"site": "H2", "mean": 0.39, "tensor": [[0.54, 0.05, 0.12], [-0.01, 0.28, -0.1], [0.14, -0.06, 0.34]]}, {"site": "H3", "mean": 0.47, "tensor": [[0.29, 0.11, -0.07], [0.08, 0.88, 0.13], [-0.06, 0.06, 0.24]]}, {"site": "H4", "mean": 0.35, "tensor": [[0.28, 0.14, 0.12], [0.06, 0.45, 0.07], [0, 0.09, 0.33]]}, {"site": "H5", "mean": 0.41, "tensor": [[0.79, 0.03, -0.06], [0.08, 0.3, 0.01], [-0.04, 0.06, 0.13]]}], "infrared_active_frequencies_cm-1": [31, 61, 82, 88, 105, 114, 130, 130, 136, 141, 151, 165, 177, 182, 188, 192, 206, 219, 220, 238, 240, 255, 255, 272, 287, 288, 302, 399, 404, 409, 417, 421, 422, 452, 457, 605, 607, 619, 627, 634, 664, 691, 718, 719, 725, 728, 732, 762, 766, 770, 772, 784, 796, 838, 851, 1006, 1010, 1039, 1040, 1098, 1099, 1157, 1161, 1162, 1168, 1234, 1235, 1258, 1258, 1352, 1361, 1388, 1389, 1399, 1404, 1444, 1457, 1474, 1481, 1570, 1582, 1606, 1617, 1638, 1640, 1685, 1686, 1706, 1719, 3318, 3318, 3354, 3357, 3373, 3377, 3440, 3444, 3449, 3451], "permittivity_that_each_adds": [0.07, 0.14, 0.0, 0.3, 0.03, 0.04, 0.11, 0.03, 0.0, 0.22, 0.05, 0.0, 0.09, 0.01, 0.11, 0.02, 0.06, 0.0, 0.12, 0.01, 0.02, 0.18, 0.02, 0.02, 0.02, 0.01, 0.05, 0.0, 0.03, 0.01, 0.03, 0.02, 0.0, 0.0, 0.0, 0.03, 0.03, 0.01, 0.01, 0.01, 0.03, 0.0, 0.0, 0.0, 0.0, 0.0, 0.02, 0.0, 0.0, 0.0, 0.0, 0.03, 0.01, 0.01, 0.0, 0.0, 0.0, 0.0, 0.0, 0.0, 0.0, 0.02, 0.0, 0.0, 0.01, 0.0, 0.0, 0.0, 0.0, 0.01, 0.0, 0.0, 0.01, 0.04, 0.02, 0.02, 0.01, 0.01, 0.02, 0.03, 0.03, 0.03, 0.03, 0.0, 0.0, 0.01, 0.01, 0.01, 0.01, 0.01, 0.01, 0.0, 0.0, 0.0, 0.0, 0.0, 0.0, 0.0, 0.0], "other_optical_frequencies_cm-1": [], "highest_polar_longitudinal_frequency_cm-1": 3462}, "structure": {"cell": {"a": 9.452, "b": 9.374, "c": 7.844, "beta": 113.2}, "sites": [["Zn", "4a", 0.0001, 0.0876, -0.0004], ["C", "4a", 0.0308, 0.3573, 0.8279], ["C", "4a", 0.2758, 0.2197, 0.2597], ["C", "4a", 0.3125, 0.0143, 0.6742], ["O", "4a", 0.1713, 0.3396, 0.89], ["O", "4a", 0.1874, 0.3143, 0.2716], ["O", "4a", 0.2642, 0.1327, 0.6071], ["N", "4a", 0.2169, 0.0934, 0.175], ["N", "4a", 0.3651, 0.4183, 0.6506], ["N", "4a", 0.4309, 0.2451, 0.3338], ["N", "4a", 0.4461, 0.4035, 0.8494], ["N", "4a", 0.4678, 0.0137, 0.2503], ["H", "4a", 0.0417, 0.4348, 0.2476], ["H", "4a", 0.0444, 0.1535, 0.3749], ["H", "4a", 0.2961, 0.3303, 0.6046], ["H", "4a", 0.2962, 0.4936, 0.125], ["H", "4a", 0.3753, 0.347, 0.8951]], "relaxed_in": "r²SCAN+rVV10", "starting_structure": "a measured one from the Crystallography Open Database"}, "ground_state": {"method": "r²SCAN+rVV10", "program": "dft", "energy_above_hull_meV_per_atom": 60, "magnetic_order": "none"}, "notes_on_the_results": {"notes": ["Of the 2.36 that the ions add to the mean permittivity, 0.30 comes from the vibration at 88 cm⁻¹ (kinetic energy 42% Zn, 29% N and 17% O) and 0.22 from that at 141 cm⁻¹ (45% N and 38% O). The lowest vibration that adds 0.1 or more is at 61 cm⁻¹ (35% O, 31% N, 18% C and 14% Zn), and adds 0.14. The polar vibrations' mean frequency, weighted by what each adds and taken over inverse squares, is 139 cm⁻¹. That leaves out those under 61 cm⁻¹, which together add only 0.07.", "The lowest optical vibration's kinetic energy is 70% O, 15% C and 14% N, and the highest one's 92% H.", "The lowest vibration at Γ, at 31 cm⁻¹, is too near zero to tell whether the crystal would distort."], "on_the_method": {"known_error": "In our tests against measurements, in r²SCAN, electronic permittivities of main-group and closed-shell compounds were typically 4% too high (65 crystals), and static ones under 20 were 4% off (85, mostly measured at room temperature), but no tested crystal was molecular or hydrogen-bonded."}}, "run_times": {"this_property": ["r²SCAN+rVV10 finite-difference Γ-point phonons with their ground state (34 atoms, 36 k-points): 6.0 min on 16 vCPUs (AMD EPYC).", "r²SCAN DFPT permittivity and Born charges with their ground state (34 atoms, 36 k-points, further k-points of its own for the field's response): 34 s on 4 vCPUs (Intel Xeon 6975P-C).", "Together these used 99 vCPU-minutes."]}}